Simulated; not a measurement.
{"formula": "Sr6Zn5", "space_group": "Immm", "property": "electric field gradients and quadrupole couplings", "method": {"name": "r²SCAN", "program": "dft", "known_error": "These runs use the DFT code's usual PAW data, as the ground state did."}, "notes": ["The gradients are for atoms at rest. Vzz is the tensor's principal value of largest size. A coupling is the size of eQVzz/h, for the isotope's tabulated quadrupole moment Q (Stone, IAEA, INDC(NDS)-0833, 2021). A site's number counts its element's sites in the structure's order.", "The gradients are those of the magnetic state, whose order, uneven filling of the orbitals or slight distortion can give a site a gradient or an asymmetry that the structure's symmetry forbids. Where it makes a site's atoms differ, the largest is given. An NQR line leaves out the hyperfine field of that order, which would split it."], "caution": "Some of these results are doubtful; see the notes after them.", "structure": {"cell": {"a": 5.511, "b": 7.752, "c": 16.498}, "sites": [["Sr", "4g", 0, 0.2461, 0], ["Sr", "8l", 0, 0.2516, 0.3326], ["Zn", "2b", 0, 0.5, 0.5], ["Zn", "4i", 0, 0, 0.1675], ["Zn", "4j", 0.5, 0, 0.3296]], "relaxed_in": "r²SCAN", "starting_structure": "a calculated one from the Alexandria database"}, "values": {"sites": {"Sr1": {"Vzz_1e21_V_per_m2": -2.51, "asymmetry": 0.47, "isotope": "87Sr", "quadrupole_coupling_size_MHz": 18.5, "highest_NQR_line_MHz": 3.03}, "Sr2": {"Vzz_1e21_V_per_m2": 2.65, "asymmetry": 0.11, "isotope": "87Sr", "quadrupole_coupling_size_MHz": 19.5, "highest_NQR_line_MHz": 3.25}, "Zn1": {"Vzz_1e21_V_per_m2": -0.48, "asymmetry": 0.74, "Vzz_axis": "along a", "isotope": "67Zn", "quadrupole_coupling_size_MHz": 1.4, "highest_NQR_line_MHz": 0.387}, "Zn2": {"Vzz_1e21_V_per_m2": 0.78, "asymmetry": 0.5, "Vzz_axis": "along b", "isotope": "67Zn", "quadrupole_coupling_size_MHz": 2.31, "highest_NQR_line_MHz": 0.664}, "Zn3": {"Vzz_1e21_V_per_m2": 0.27, "asymmetry": 0.43, "Vzz_axis": "along a", "isotope": "67Zn", "quadrupole_coupling_size_MHz": 0.791, "highest_NQR_line_MHz": 0.23}}}, "ground_state": {"method": "r²SCAN", "program": "dft", "energy_above_hull_meV_per_atom": null, "magnetic_order": "antiferromagnetic"}, "notes_on_the_results": {"notes": ["At Zn1, a coarser mesh of k-points changes the gradient by 7%.", "At Zn3, a coarser mesh of k-points changes the gradient by 20%.", "At Sr1 and Sr2, a coarser mesh of k-points may change the gradient by up to a quarter, or by 0.04 × 10²¹ V/m² where it is small.", "The remaining notes are on the crystal's structure and ground state.", "Only some starts reach its moments, and DFT often gives such a metal moments that the real one lacks, so this one's may not be real.", "We don't give the energy above the hull, which is in doubt."]}, "run_times": {"this_property": ["r²SCAN single point with electric field gradients (22 atoms, 270 k-points, spin-polarised): 9.1 min on 16 vCPUs (Intel Xeon).", "r²SCAN single point with electric field gradients on a coarser k-mesh as a check (22 atoms, 140 k-points, spin-polarised): 52 s on 16 vCPUs (Intel Xeon).", "Together these used 2.7 vCPU-hours."]}}